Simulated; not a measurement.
{"material": "amorphous SiO₂/largely crystalline HfO₂ with an oxide layer of 50% Mg and 50% V, at 3.6×10¹⁴ cations/cm²", "family": "thinner and thicker dipole layers between amorphous silica and largely crystalline hafnia", "design": {"dopant": "V", "codopant": "Mg", "share": 50, "cations": 4}, "added_cations_1e14_per_cm2": {"Mg": 1.81, "V": 1.81}, "method": "Learned potentials made this structure. NEP89 quenched the two films, and PET-MAD relaxed them, and then, with every mass set to 25 u, melted the middle of the stack at 5000 K, held it at 3200 K for 4.5 ps, cooled it to 1400 K in 9 ps and then to 100 K, and relaxed it. r²SCAN at 500 eV (PAW, Γ point, dipole correction) then relaxed it for up to 12 steps, towards 0.12 eV/Å. Atoms tagged 0 stayed where the potentials put them, and those tagged 2 moved as one body. The undoped stacks' and crystalline oxides' values were calculated beforehand in the DFT code, with the same PAW files. A threshold shift is the vacuum step of a blank, which is the same stack with a layer of HfO₂, less this stack's. The blank's layer has as many cations as this one. What HSE06 adds to the blank is taken from a blank with eight. No cell was tested for whether bonds still join the silica to the hafnia.", "check_against_measurements": "At this dose the method failed its check. With La, Al and Y, mean shifts from the blank were 0.165 V off, where predicting no shift gives 0.166, though the three came out in the measured order. From the stack with no layer, which wasn't the check's zero, they were 0.05 V off. The measured values were interpolated or scaled from other doses, and the other elements and quantities are unchecked at this one. Measured with Mg alone, in other stacks: −0.2 V (Ritzenthaler et al., ICICDT 2015) and −0.5 V (Sato et al., VLSI Symposium 2008), both at unknown doses. No measured shift was compared for V.", "limits": "There is no silicon channel, gate metal or fixed charge, and the layer was put at the interface by hand. The potentials have no explicit long-range electrostatics. PET-MAD's energies favour large dipoles more than r²SCAN's do, so it probably exaggerates differences between layers. The slab's free faces can set its gap. The melt's height is fixed by an assumed volume for each oxide, which the added thickness mostly repeats.", "note": "This is one small glass. Its step scatters from glass to glass by 0.6 to 1.2 V, depending on the layer, so only the mean of many is a prediction. A state's shares are as the DFT code divides it among the atoms, and another division would give other shares.", "zero_of_the_shifts": "The blank only adds HfO₂ to HfO₂, which should shift nothing, yet its vacuum step lies 0.21 ± 0.05 V from that of the stack with no layer, for an unknown cause. So the zero of these shifts is unsure by about that much, and those from the blank were mostly more negative than the measured ones. This layer's mean shift is negative from the blank and positive from the stack with no layer, so the calculation doesn't show which way it moves a threshold.", "threshold_shift_of_all_cells_V": {"mean": -0.188, "standard_error": 0.069, "cells": 125, "mean_from_the_stack_with_no_layer": 0.022}, "r2SCAN": {"vacuum_step_hafnia_less_silica_eV": -0.852, "slab_gap_eV": 2.56, "highest_filled_state_shares": {"O": 0.96, "Si": 0.0, "Hf": 0.04, "V": 0.0, "Mg": 0.0}, "lowest_empty_state_shares": {"O": 0.29, "Si": 0.0, "Hf": 0.05, "V": 0.65, "Mg": 0.01}, "threshold_shift_V": -0.068, "largest_force_left_eV_per_angstrom": 0.146, "dopants": {"Mg": {"effective_coordination_number": 4.26, "oxygen_bond_angstrom": 2.013, "share_of_its_oxygens_on_Si": 0.5, "share_of_its_oxygens_on_Hf": 0.5}, "V": {"effective_coordination_number": 3.9, "oxygen_bond_angstrom": 1.707, "share_of_its_oxygens_on_Si": 0.0, "share_of_its_oxygens_on_Hf": 0.75}}, "Si_O_Si_bridges": 44, "oxygens_on_one_Si": 8, "O_O_bonds": 0}, "structure_from_the_learned_potentials": {"cell_angstrom": [10.5, 10.5, 28.0], "elements": "O Si O Si O O O O O O Si O Si O O O O Si O Si O O O Si O O Si O O O O Si Si Si O O Si O Si O O O O O O O Si Si Si O Si O Si Si O Si O O O O Si O Si Si O O O O O O Si O O Hf O O Hf Hf Hf Hf O Hf O O Hf O Hf Hf Hf Hf O Hf O O O Hf O O Hf Hf O O O O O O O O O O O Hf Hf O O O O O Hf O Hf Hf O Hf Hf O O O Hf O O O O O O O Hf O O O O O O O O V Mg O O O Mg O V O O", "tags": "01110011101001001010010001100110000011100011000111010000011110111111101121121222211212222111122112211222212212121121222121121112222112111112121111111111111", "positions_angstrom": [[3.092, 1.121, 7.705], [9.365, 8.965, 11.484], [5.409, 6.324, 9.62], [6.686, 8.538, 12.675], [2.183, 6.984, 5.913], [3.866, 6.94, 7.954], [1.94, 2.279, 9.643], [9.811, 8.305, 10.05], [3.705, 0.804, 11.021], [9.058, 6.115, 8.623], [3.185, 9.748, 10.693], [5.565, 9.463, 7.546], [1.804, 0.98, 8.67], [0.173, 5.965, 10.65], [3.583, 2.873, 5.89], [0.832, 9.074, 6.552], [9.71, 2.337, 10.475], [8.568, 6.41, 7.112], [1.989, 10.116, 9.581], [7.041, 9.083, 8.108], [3.903, 4.361, 8.188], [8.237, 8.093, 12.326], [1.005, 6.893, 8.225], [4.42, 4.039, 6.673], [9.868, 6.897, 6.223], [5.74, 7.559, 11.824], [7.324, 0.712, 11.482], [9.535, 0.22, 5.544], [8.294, 2.97, 8.173], [1.235, 1.42, 11.918], [4.281, 8.794, 9.99], [8.001, 0.454, 6.076], [0.483, 0.132, 6.278], [3.167, 1.306, 6.099], [6.786, 10.088, 5.339], [8.024, 4.979, 6.49], [3.924, 4.615, 11.788], [7.312, 4.286, 13.49], [6.872, 3.611, 12.109], [7.524, 7.674, 7.354], [7.779, 2.079, 5.898], [0.487, 0.898, 7.725], [6.855, 8.657, 9.659], [8.922, 6.436, 15.717], [7.997, 10.326, 7.606], [5.934, 3.531, 6.88], [3.774, 6.914, 6.31], [8.265, 2.676, 9.774], [2.591, 1.971, 11.101], [2.72, 9.133, 12.076], [7.532, 3.424, 6.822], [5.441, 4.15, 11.602], [3.947, 5.738, 9.061], [5.308, 9.598, 5.949], [4.627, 8.132, 5.598], [0.841, 7.464, 6.701], [4.285, 0.281, 5.532], [7.266, 1.374, 9.981], [9.749, 0.904, 16.358], [8.806, 10.474, 11.41], [10.406, 2.453, 11.953], [4.343, 5.45, 5.845], [10.289, 6.859, 9.386], [5.542, 7.812, 10.235], [7.763, 3.888, 10.746], [3.79, 5.46, 13.138], [3.124, 3.215, 11.92], [3.24, 5.396, 10.487], [0.033, 8.905, 12.603], [1.712, 0.873, 5.467], [0.229, 5.483, 12.178], [6.974, 1.993, 12.406], [3.747, 3.144, 20.655], [5.533, 8.587, 15.962], [10.16, 3.457, 18.13], [8.947, 8.39, 22.609], [10.005, 7.554, 14.155], [10.244, 3.139, 22.237], [2.333, 8.392, 21.136], [4.996, 3.14, 22.239], [6.468, 10.14, 20.847], [6.603, 10.266, 18.588], [3.695, 6.706, 17.827], [8.996, 6.639, 20.652], [2.051, 7.6, 17.159], [8.947, 1.392, 22.609], [10.244, 6.639, 22.237], [10.245, 10.139, 22.238], [7.581, 1.39, 21.134], [8.701, 4.536, 14.89], [6.52, 7.006, 17.033], [3.88, 2.939, 18.523], [1.123, 7.896, 15.215], [8.996, 10.138, 20.652], [3.698, 8.393, 22.613], [2.735, 6.604, 14.308], [2.265, 8.546, 18.976], [3.698, 4.896, 22.613], [2.332, 4.893, 21.138], [5.361, 6.351, 18.635], [0.347, 6.44, 17.738], [0.888, 4.89, 22.66], [3.698, 1.393, 22.612], [8.947, 4.891, 22.61], [1.219, 6.642, 20.848], [0.578, 3.932, 12.104], [8.998, 3.14, 20.651], [6.141, 8.389, 22.657], [0.058, 3.872, 15.45], [6.469, 3.139, 20.848], [5.026, 1.091, 18.604], [4.995, 10.139, 22.238], [0.972, 4.597, 17.217], [2.39, 4.272, 18.59], [6.14, 1.389, 22.66], [4.553, 10.481, 15.325], [1.218, 3.14, 20.85], [1.219, 10.142, 20.849], [7.582, 4.89, 21.134], [7.678, 1.434, 18.952], [2.331, 1.391, 21.138], [8.564, 6.949, 17.824], [9.464, 5.755, 13.186], [7.581, 8.39, 21.134], [3.366, 10.224, 18.626], [2.236, 5.64, 15.917], [2.471, 1.436, 19.072], [3.747, 10.141, 20.654], [4.995, 6.639, 22.238], [6.468, 6.639, 20.847], [3.747, 6.643, 20.653], [7.825, 5.251, 18.856], [3.286, 2.105, 16.607], [0.889, 8.39, 22.661], [9.538, 8.778, 17.399], [2.423, 9.912, 16.807], [8.292, 3.303, 18.315], [5.243, 4.423, 18.508], [5.002, 9.113, 17.958], [0.889, 1.389, 22.661], [7.852, 3.659, 16.437], [6.14, 4.889, 22.659], [7.445, 8.339, 19.017], [1.82, 0.846, 14.545], [3.775, 7.853, 15.472], [8.953, 9.948, 16.307], [1.443, 10.195, 12.965], [9.655, 2.153, 13.32], [6.432, 8.372, 14.237], [6.394, 10.033, 12.09], [0.147, 1.973, 14.961], [1.205, 6.492, 13.004], [3.069, 0.647, 15.731], [9.083, 9.287, 14.774], [7.175, 10.012, 16.648]]}, "structure_after_r2SCAN": {"cell_angstrom": [10.5, 10.5, 28.0], "elements": "O Si O Si O O O O O O Si O Si O O O O Si O Si O O O Si O O Si O O O O Si Si Si O O Si O Si O O O O O O O Si Si Si O Si O Si Si O Si O O O O Si O Si Si O O O O O O Si O O Hf O O Hf Hf Hf Hf O Hf O O Hf O Hf Hf Hf Hf O Hf O O O Hf O O Hf Hf O O O O O O O O O O O Hf Hf O O O O O Hf O Hf Hf O Hf Hf O O O Hf O O O O O O O Hf O O O O O O O O V Mg O O O Mg O V O O", "tags": "01110011101001001010010001100110000011100011000111010000011110111111101121121222211212222111122112211222212212121121222121121112222112111112121111111111111", "positions_angstrom": [[3.092, 1.121, 7.705], [9.33, 9.112, 11.258], [5.376, 6.339, 9.666], [6.72, 8.648, 12.606], [2.183, 6.984, 5.913], [3.866, 6.94, 7.954], [1.946, 2.252, 9.671], [9.694, 8.424, 9.812], [3.51, 0.754, 11.285], [9.058, 6.115, 8.623], [3.1, 9.715, 10.811], [5.565, 9.463, 7.546], [1.804, 0.98, 8.67], [0.225, 6.166, 10.612], [3.583, 2.873, 5.89], [0.832, 9.074, 6.552], [9.584, 2.433, 10.457], [8.568, 6.41, 7.112], [1.978, 10.117, 9.632], [7.041, 9.083, 8.108], [3.903, 4.361, 8.188], [8.256, 8.238, 12.182], [1.005, 6.893, 8.225], [4.42, 4.039, 6.673], [9.868, 6.897, 6.223], [5.74, 7.621, 11.847], [7.233, 0.812, 11.424], [9.535, 0.22, 5.544], [8.294, 2.97, 8.173], [1.037, 1.477, 11.918], [4.219, 8.807, 10.08], [8.001, 0.454, 6.076], [0.483, 0.132, 6.278], [3.167, 1.306, 6.099], [6.786, 10.088, 5.339], [8.024, 4.979, 6.49], [3.783, 4.668, 11.773], [7.209, 4.441, 13.398], [6.758, 3.702, 12.065], [7.524, 7.674, 7.354], [7.779, 2.079, 5.898], [0.487, 0.898, 7.725], [6.805, 8.671, 9.654], [8.977, 6.731, 15.493], [7.997, 10.326, 7.606], [5.934, 3.531, 6.88], [3.774, 6.914, 6.31], [8.148, 2.751, 9.761], [2.445, 1.98, 11.2], [2.715, 8.978, 12.222], [7.532, 3.424, 6.822], [5.284, 4.15, 11.598], [3.947, 5.738, 9.061], [5.308, 9.598, 5.949], [4.627, 8.132, 5.598], [0.841, 7.464, 6.701], [4.285, 0.281, 5.532], [7.113, 1.474, 9.931], [9.858, 1.264, 16.076], [8.716, 10.597, 11.267], [10.278, 2.584, 11.921], [4.343, 5.45, 5.845], [10.261, 6.944, 9.325], [5.507, 7.836, 10.257], [7.607, 3.983, 10.675], [3.655, 5.709, 12.982], [2.978, 3.269, 11.965], [3.147, 5.402, 10.423], [0.071, 9.017, 12.252], [1.712, 0.873, 5.467], [0.144, 5.613, 12.105], [6.907, 2.084, 12.365], [3.866, 3.679, 20.34], [5.575, 8.98, 15.783], [10.361, 3.957, 17.777], [9.067, 8.925, 22.295], [9.937, 7.799, 13.924], [10.364, 3.674, 21.923], [2.452, 8.926, 20.822], [5.116, 3.674, 21.924], [6.587, 10.674, 20.532], [6.731, 10.795, 18.264], [3.743, 7.256, 17.44], [9.116, 7.173, 20.337], [2.102, 8.165, 16.741], [9.066, 1.927, 22.294], [10.363, 7.174, 21.922], [10.365, 10.673, 21.924], [7.7, 1.924, 20.819], [8.689, 4.791, 14.69], [6.601, 7.465, 16.876], [3.995, 3.449, 18.188], [1.165, 8.615, 14.684], [9.116, 10.673, 20.337], [3.818, 8.927, 22.298], [2.798, 7.287, 13.775], [2.364, 9.064, 18.655], [3.817, 5.431, 22.299], [2.451, 5.427, 20.823], [5.31, 6.905, 18.409], [0.432, 6.977, 17.434], [1.008, 5.424, 22.345], [3.817, 1.928, 22.297], [9.067, 5.426, 22.295], [1.338, 7.176, 20.534], [0.48, 4.062, 11.977], [9.117, 3.675, 20.336], [6.26, 8.924, 22.343], [0.139, 4.298, 15.137], [6.589, 3.674, 20.534], [5.144, 1.593, 18.247], [5.115, 10.674, 21.924], [1.084, 5.178, 16.808], [2.52, 4.769, 18.122], [6.259, 1.924, 22.345], [4.734, 10.904, 15.032], [1.338, 3.675, 20.535], [1.338, 10.676, 20.535], [7.702, 5.424, 20.819], [7.819, 1.922, 18.672], [2.45, 1.926, 20.823], [8.642, 7.41, 17.621], [9.305, 5.964, 12.952], [7.7, 8.925, 20.82], [3.47, 10.725, 18.323], [2.178, 6.395, 15.516], [2.602, 1.963, 18.76], [3.866, 10.676, 20.339], [5.114, 7.174, 21.923], [6.587, 7.174, 20.532], [3.867, 7.177, 20.339], [8.007, 5.688, 18.597], [3.455, 2.604, 16.254], [1.009, 8.925, 22.347], [9.616, 9.185, 16.972], [2.577, 10.428, 16.493], [8.526, 3.764, 18.108], [5.292, 4.991, 18.318], [5.123, 9.56, 17.775], [1.009, 1.924, 22.347], [7.912, 3.956, 16.261], [6.259, 5.423, 22.345], [7.64, 8.903, 18.725], [1.961, 1.242, 14.288], [3.826, 8.378, 15.126], [9.007, 10.354, 15.913], [1.362, 10.149, 13.198], [9.528, 2.436, 13.313], [6.593, 8.521, 14.174], [6.328, 10.115, 12.02], [0.304, 2.382, 14.781], [1.063, 6.603, 12.998], [3.271, 1.137, 15.405], [9.154, 9.682, 14.372], [7.249, 10.455, 16.328]]}, "run_times": ["melt and quench of 2 cells with the learned potential PET-MAD, 64 runs (155 atoms): 1,816 to 5,618 s each on 4 vCPUs (AMD EPYC, Intel Xeon).", "r²SCAN relaxation, 128 runs (155 atoms): 90 to 798 s each on 16 vCPUs (AMD EPYC, Intel Xeon).", "HSE06 single point, 4 runs (155 atoms): 434 to 780 s each on 16 vCPUs (AMD EPYC)."]}